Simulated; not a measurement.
{"formula": "HfO2", "crystal": "monoclinic HfO2", "space_group": "P2_1/c", "property": "how much a point defect lowers the lattice thermal conductivity", "of": {"defect": "a vacancy on O's site", "site": "4e (0.0523, 0.7422, 0.5209)", "charge": 0, "unpaired_electrons": 0, "masses_amu": {"O": 16.0}, "1e20_per_cm3_as_percent_of_the_atoms": 0.11}, "series": ["Defects on O's site in monoclinic HfO2, at a charge of 0, as scatterers of heat", "A vacancy on O's site in monoclinic HfO2, at 4e (0.0523, 0.7422, 0.5209), at each charge, as a scatterer of heat", "A vacancy on O's site in different crystals, at a charge of 0, as a scatterer of heat"], "method": {"programs": "VASP 6.6.1 for the forces, phono3py 4.13 for three-phonon scattering and the Boltzmann equation, FourPhonon 1.3 for four-phonon scattering, and our own scripts for the sum over the three lowest branches, isotope scattering (by Tamura's formula), relaxations, force constants and T-matrix", "steps": ["The defect was relaxed in r²SCAN from only 3 starting structures, which ended within 0.01 eV of each other, and the lowest was kept, so a lower structure may have been missed. Its charge and spin were chosen to give a closed shell, and we haven't checked that this charge is the stable one at any Fermi level.", "It was relaxed in r²SCAN in supercells of 72 and 144 sites, and from r²SCAN's structure in HSE06 and in PBEsol in 72, each at that method's own lattice constants. Its distances and stretching constants are given for the large supercell in r²SCAN, and for the small one in the other two.", "In each of those, force constants were calculated for the first neighbours of the vacant site, and for any far-moved or spin-bearing atoms and their neighbours, by moves of ±0.02 Å, with symmetry used for equivalent atoms. In r²SCAN's small supercell that was done for the nearest 13 atoms, out to about the second neighbours, and every method takes the outer ones' part from there. HSE06 and PBEsol take the change from the small supercell to the large one from r²SCAN. Further out, to about 9 Å, the change in the force constants comes from the defect's strain and the pure crystal's third-order constants.", "Each phonon's rate of scattering is the T-matrix's, which holds to all orders for one defect in an endless crystal (after Mingo and others, 2010). It's averaged over the defect's orientations, multiplied by the concentration, and added to the phonon's other rates. A rate that is given for a frequency is a weighted mean over the phonons within about 12% of it, each scaled to it as the fourth power (or within about 20% and as the square, for the pure crystal's). So near a sharp resonance it can be far from the rate at that very frequency. Mass and bonds interfere, so their separate parts don't add up to the whole. A resonance here is a frequency at which one scattering channel's phase shift rises through an odd multiple of π/2, where that channel scatters as strongly as it can. It may be sharp or very broad, and is counted only if the shift goes on by at least 0.1π before it falls back. The shifts are found with the crystal's spectrum smoothed over about 0.2% of its highest frequency, so a resonance that needs a sharper feature of that spectrum, such as a flat band's edge, isn't counted. In 200 tests on coarser grids of frequencies and wavevectors, 96% gave the same result within 3%. In the others the lowest resonance moved by up to 60%, or was found on only one grid.", "The pure crystal was relaxed in each method, at 0 K and with no thermal expansion. HSE06's was relaxed in r²SCAN with the hybrid's change in the forces and stress added, as found in a supercell of 72 atoms.", "Its harmonic force constants come from moving each atom by ±0.02 Å, in r²SCAN in a supercell of 144 atoms. HSE06's and PBEsol's are those, plus the method's own difference from r²SCAN in 72 atoms. Each supercell has one k-point, away from Γ, and a cutoff of 420 eV. The dipoles' long-range part has VASP's Born charges in PBEsol, and the electronic permittivity in r²SCAN from our DFT code. It's multiplied by 1.03 in HSE06 and 0.92 in PBEsol, as fitted to their distant force constants.", "Its third- and fourth-order constants were fitted to the forces in small, randomly shaken supercells, in r²SCAN and in PBEsol. HSE06 has no fit of its own. It takes r²SCAN's, with the third order multiplied by 1.02, the ratio of the two methods' cubic forces in one shaken supercell.", "The conductivity is the lattice's alone, with three-phonon, four-phonon and natural isotope scattering, and is a mean over directions unless one is named. Relaxation times were summed over a mesh of 2,197 wavevectors, except in the three lowest branches, which our own script summed over 6,000 distinct ones that crowd towards Γ. There the three- and four-phonon rates are interpolated, with the three-phonon ones near Γ calculated on meshes two and four times as fine. For longer waves than were calculated, both are taken to fall as the square of the frequency. What the full solution of the Boltzmann equation adds to the relaxation times' result was taken from a mesh of 125 wavevectors, and the tunnelling between branches was added."], "known_error": "This method missed our pass mark against measurements at 300 K. For 11 impurities that give few free carriers, r²SCAN's added thermal resistivity is typically off by a factor of 1.6, either way, where the mark was 1.5. The worst three are off by 2.5 to 3, and the conductivity itself typically by 22%. Of 21 pairs of their samples that differ clearly, 15 are in the right order. A twelfth impurity gave no result. No oxide is in that check. The change in the force constants is cut off beyond the nearest atoms, in every method alike. Against r²SCAN's own forces for a frozen sound wave, on ten dopants, that put the bonds' part of the scattering off by about 10% in the middle of the acoustic band, and by a typical factor of 1.5 (2.7 at worst) at the lowest frequencies tested, either way. Against published calculations of 12 defects, r²SCAN's added resistivity is within 40% for nine. For three shallow dopants it's about two to four times smaller than theirs, which we haven't explained."}, "results": {"r²SCAN": {"mean_conductivity_at_300_K_W_per_m_K": {"pure": 13.1, "1e17 per cm³": 13.1, "1e18 per cm³": 13.1, "1e19 per cm³": 13.0, "1e20 per cm³": 12.3, "1e21 per cm³": 9.06}, "defects_per_cm3_that_lower_it_by": {"a tenth": 1.9e+20, "half": "over 1e21"}, "with_1e20_defects_per_cm3": {"fall_at_300_K_percent": 5.6, "added_thermal_resistivity_at_300_K_m_K_per_kW": 4.6, "other_conductivities_W_per_m_K": {"along a, at 300 K": {"pure": 13.1, "with_defects": 12.4}, "along b, at 300 K": {"pure": 14.9, "with_defects": 14.0}, "across a and b, at 300 K": {"pure": 11.2, "with_defects": 10.6}, "at 200 K": {"pure": 21.7, "with_defects": 19.6}, "at 400 K": {"pure": 9.51, "with_defects": 9.14}, "at 600 K": {"pure": 6.32, "with_defects": 6.17}, "with boundaries that limit free paths to 20 nm, at 300 K": {"pure": 5.41, "with_defects": 5.17}, "with boundaries that limit free paths to 100 nm, at 300 K": {"pure": 8.42, "with_defects": 7.93}, "with boundaries that limit free paths to 1000 nm, at 300 K": {"pure": 11.4, "with_defects": 10.7}}, "below_which_half_of_the_heat_is_carried_by_relaxation_times_at_300_K": {"frequency_THz": {"pure": 2.3}, "free_path_nm": {"pure": 41}}, "mean_scattering_rates_of_phonons_at_300_K_per_ns": {"1.5 THz": {"by_the_defects": 0.85, "in_the_pure_crystal": 40}, "2 THz": {"by_the_defects": 3.2, "in_the_pure_crystal": 61}, "3 THz": {"by_the_defects": 15, "in_the_pure_crystal": 120}, "4 THz": {"by_the_defects": 22, "in_the_pure_crystal": 180}, "6 THz": {"by_the_defects": 18, "in_the_pure_crystal": 330}, "8 THz": {"by_the_defects": 17, "in_the_pure_crystal": 670}}}, "lowest_resonance": "none up to 8.4 THz, below which over 90% of the pure crystal's heat is carried", "the_neighbours_of_the_empty_site": [{"to": "1 Hf", "distance_Å": 2.12}, {"to": "1 Hf", "distance_Å": 2.14}, {"to": "2 Hf", "distance_Å": 2.23}, {"to": "2 O", "distance_Å": 2.5}, {"to": "1 O", "distance_Å": 2.58}], "O's_neighbours_in_the_pure_crystal": [{"to": "1 Hf", "distance_Å": 2.13, "stretching_constant_eV_per_Å2": 4.0}, {"to": "1 Hf", "distance_Å": 2.15, "stretching_constant_eV_per_Å2": 3.6}, {"to": "1 Hf", "distance_Å": 2.22, "stretching_constant_eV_per_Å2": 0.2}, {"to": "1 Hf", "distance_Å": 2.24, "stretching_constant_eV_per_Å2": 1.1}, {"to": "1 O", "distance_Å": 2.52, "stretching_constant_eV_per_Å2": 4.9}, {"to": "1 O", "distance_Å": 2.56, "stretching_constant_eV_per_Å2": 4.4}]}, "HSE06": {"mean_conductivity_at_300_K_W_per_m_K": {"pure": 13.0, "1e17 per cm³": 13.0, "1e18 per cm³": 13.0, "1e19 per cm³": 13.0, "1e20 per cm³": 12.3, "1e21 per cm³": 9.1}, "defects_per_cm3_that_lower_it_by": {"a tenth": 2e+20, "half": "over 1e21"}, "with_1e20_defects_per_cm3": {"fall_at_300_K_percent": 5.5, "added_thermal_resistivity_at_300_K_m_K_per_kW": 4.5, "other_conductivities_W_per_m_K": {"along a, at 300 K": {"pure": 13.2, "with_defects": 12.5}, "along b, at 300 K": {"pure": 14.6, "with_defects": 13.7}, "across a and b, at 300 K": {"pure": 11.4, "with_defects": 10.8}, "at 200 K": {"pure": 21.7, "with_defects": 19.6}, "at 400 K": {"pure": 9.49, "with_defects": 9.13}, "at 600 K": {"pure": 6.31, "with_defects": 6.17}, "with boundaries that limit free paths to 20 nm, at 300 K": {"pure": 5.4, "with_defects": 5.16}, "with boundaries that limit free paths to 100 nm, at 300 K": {"pure": 8.4, "with_defects": 7.91}, "with boundaries that limit free paths to 1000 nm, at 300 K": {"pure": 11.3, "with_defects": 10.7}}, "below_which_half_of_the_heat_is_carried_by_relaxation_times_at_300_K": {"frequency_THz": {"pure": 2.3}, "free_path_nm": {"pure": 41}}, "mean_scattering_rates_of_phonons_at_300_K_per_ns": {"1.5 THz": {"by_the_defects": 0.82, "in_the_pure_crystal": 40}, "2 THz": {"by_the_defects": 3.1, "in_the_pure_crystal": 61}, "3 THz": {"by_the_defects": 14, "in_the_pure_crystal": 120}, "4 THz": {"by_the_defects": 22, "in_the_pure_crystal": 190}, "6 THz": {"by_the_defects": 17, "in_the_pure_crystal": 330}, "8 THz": {"by_the_defects": 18, "in_the_pure_crystal": 670}}}, "lowest_resonance": "none up to 8.5 THz, below which over 90% of the pure crystal's heat is carried", "the_neighbours_of_the_empty_site": [{"to": "2 Hf", "distance_Å": 2.13}, {"to": "2 Hf", "distance_Å": 2.23}, {"to": "2 O", "distance_Å": 2.5}, {"to": "1 O", "distance_Å": 2.58}], "O's_neighbours_in_the_pure_crystal": [{"to": "1 Hf", "distance_Å": 2.13, "stretching_constant_eV_per_Å2": 3.8}, {"to": "1 Hf", "distance_Å": 2.15, "stretching_constant_eV_per_Å2": 3.6}, {"to": "1 Hf", "distance_Å": 2.22, "stretching_constant_eV_per_Å2": -0.2}, {"to": "1 Hf", "distance_Å": 2.23, "stretching_constant_eV_per_Å2": 1.0}, {"to": "1 O", "distance_Å": 2.52, "stretching_constant_eV_per_Å2": 5.0}, {"to": "1 O", "distance_Å": 2.55, "stretching_constant_eV_per_Å2": 4.5}]}, "PBEsol": {"mean_conductivity_at_300_K_W_per_m_K": {"pure": 13.2, "1e17 per cm³": 13.2, "1e18 per cm³": 13.2, "1e19 per cm³": 13.1, "1e20 per cm³": 12.5, "1e21 per cm³": 9.15}, "defects_per_cm3_that_lower_it_by": {"a tenth": 1.9e+20, "half": "over 1e21"}, "with_1e20_defects_per_cm3": {"fall_at_300_K_percent": 5.7, "added_thermal_resistivity_at_300_K_m_K_per_kW": 4.6, "other_conductivities_W_per_m_K": {"along a, at 300 K": {"pure": 13.0, "with_defects": 12.3}, "along b, at 300 K": {"pure": 15.4, "with_defects": 14.4}, "across a and b, at 300 K": {"pure": 11.3, "with_defects": 10.7}, "at 200 K": {"pure": 22.2, "with_defects": 20.0}, "at 400 K": {"pure": 9.56, "with_defects": 9.19}, "at 600 K": {"pure": 6.33, "with_defects": 6.19}, "with boundaries that limit free paths to 20 nm, at 300 K": {"pure": 5.37, "with_defects": 5.13}, "with boundaries that limit free paths to 100 nm, at 300 K": {"pure": 8.44, "with_defects": 7.94}, "with boundaries that limit free paths to 1000 nm, at 300 K": {"pure": 11.4, "with_defects": 10.7}}, "below_which_half_of_the_heat_is_carried_by_relaxation_times_at_300_K": {"frequency_THz": {"pure": 2.3}, "free_path_nm": {"pure": 42}}, "mean_scattering_rates_of_phonons_at_300_K_per_ns": {"1.5 THz": {"by_the_defects": 0.87, "in_the_pure_crystal": 40}, "2 THz": {"by_the_defects": 3.2, "in_the_pure_crystal": 60}, "3 THz": {"by_the_defects": 15, "in_the_pure_crystal": 120}, "4 THz": {"by_the_defects": 21, "in_the_pure_crystal": 180}, "6 THz": {"by_the_defects": 19, "in_the_pure_crystal": 320}, "8 THz": {"by_the_defects": 17, "in_the_pure_crystal": 670}}}, "lowest_resonance": "none up to 7.9 THz, below which over 90% of the pure crystal's heat is carried", "the_neighbours_of_the_empty_site": [{"to": "2 Hf", "distance_Å": 2.13}, {"to": "2 Hf", "distance_Å": 2.21}, {"to": "2 O", "distance_Å": 2.5}, {"to": "1 O", "distance_Å": 2.56}], "O's_neighbours_in_the_pure_crystal": [{"to": "1 Hf", "distance_Å": 2.13, "stretching_constant_eV_per_Å2": 4.1}, {"to": "1 Hf", "distance_Å": 2.15, "stretching_constant_eV_per_Å2": 3.5}, {"to": "1 Hf", "distance_Å": 2.22, "stretching_constant_eV_per_Å2": 0.3}, {"to": "1 Hf", "distance_Å": 2.22, "stretching_constant_eV_per_Å2": 1.7}, {"to": "1 O", "distance_Å": 2.52, "stretching_constant_eV_per_Å2": 4.6}, {"to": "1 O", "distance_Å": 2.55, "stretching_constant_eV_per_Å2": 4.1}]}}, "agreement": "At 300 K, 1e20 of these defects per cm³ lower the mean conductivity by 5.6% in r²SCAN, 5.5% in HSE06 and 5.7% in PBEsol. So the methods agree closely on the added resistivity, whose largest value is 1.03 times the smallest. None of them has a resonance in the range that was searched.", "structure": {"host": {"cell_in_Å": {"r²SCAN": {"a": 5.09, "b": 5.158, "c": 5.266, "β": 99.473}, "HSE06": {"a": 5.091, "b": 5.147, "c": 5.263, "β": 99.523}, "PBEsol": {"a": 5.075, "b": 5.156, "c": 5.243, "β": 99.625}}, "sites_in_r²SCAN": [["Hf", "4e", 0.2237, 0.0417, 0.2922], ["O", "4e", 0.0523, 0.7422, 0.5209], ["O", "4e", 0.4295, 0.1655, 0.6568]], "starting_structure": "a measured one from the Crystallography Open Database"}, "nearby_atoms_in_r²SCAN_in_Å_from_the_empty_site_with_x_along_a_and_y_in_the_plane_of_a_and_b": [["Hf", 0.63, -1.46, 1.4], ["Hf", -1.55, 1.1, 0.97], ["Hf", 1.07, 1.55, -1.19], ["Hf", -1.14, -1.03, -1.61], ["O", -0.47, -2.45, -0.21], ["O", -2.28, 0.48, -0.92], ["O", 0.42, 0.07, -2.54], ["O", -0.42, 0.08, 2.56], ["O", -0.49, 2.64, -0.22], ["O", 2.35, -0.4, 1.66], ["O", 1.8, 2.17, 0.71], ["O", 2.78, 0.46, -0.92], ["O", -2.74, -0.39, 1.68]]}, "notes": {"on all the methods": ["These values are for this defect alone, spread at random, with no clusters or precipitates. The higher concentrations may be far more than the crystal can dissolve.", "Spin–orbit coupling is left out.", "In r²SCAN, the added resistivity at 1e20 per cm³ changes by 0.7% without the finest mesh of wavevectors, by relaxation times, and by 1.7% if the second neighbours' own force constants come from the strain alone.", "One of the pure crystal's shear moduli can be found from its long waves in two ways, which elasticity requires to agree. As speeds of sound, they differ by 9% in r²SCAN, probably from errors in the supercell's most distant force constants. ", "The fit of r²SCAN's third-order constants leaves 9.4% of the cubic forces unexplained, against 3 to 6% in most of our crystals, so the pure crystal's scattering is less sure.", "The pure crystal's own force constants and scattering rates were calculated once beforehand, in 731 core-hours, which the runs below leave out."]}, "run_times": ["r²SCAN relaxation in VASP, 3 runs (71 atoms): 491 to 583 s each on 16 vCPUs (AMD EPYC, Intel Xeon).", "r²SCAN force constants in VASP, 3 runs (71 atoms): 1,511 to 2,111 s each on 16 vCPUs (AMD EPYC).", "the change in the force constants, and the supercell's stability, 4 runs: 1 to 2 s each on 4 vCPUs (AMD EPYC, Intel Xeon).", "r²SCAN relaxation in VASP (143 atoms): 1,425 s on 32 vCPUs (AMD EPYC).", "r²SCAN force constants in VASP, 3 runs (143 atoms): 1,907 to 4,909 s each on 32 vCPUs (AMD EPYC, Intel Xeon).", "the T-matrix, and the Boltzmann equation in phono3py, 3 runs: 164 to 212 s each on 16 vCPUs (AMD EPYC).", "the scattering's phase shifts, for any resonances, 3 runs: 53 to 75 s each on 16 vCPUs (AMD EPYC).", "HSE06 relaxation in VASP (71 atoms): 1,066 s on 16 vCPUs (Intel Xeon).", "HSE06 force constants in VASP, 6 runs (71 atoms): 1,551 to 2,338 s each on 16 vCPUs (AMD EPYC, Intel Xeon).", "PBEsol relaxation in VASP (71 atoms): 95 s on 16 vCPUs (AMD EPYC).", "PBEsol force constants in VASP (71 atoms): 1,232 s on 16 vCPUs (AMD EPYC)."]}